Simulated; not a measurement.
{"formula": "Li2VO2F", "space_group": "C2/m", "property": "Bader charges", "method": {"name": "r²SCAN+U (U = 1 eV on V), with Bader's analysis of the density", "program": "our DFT code", "known_error": "In our tests on over 100 crystals, our DFT code's and VASP's mean charges of an element differed by 0.01 e in the median, and by about 0.3 e at most, in perchlorates, where our DFT code's match a calculation with all the electrons."}, "notes": ["A Bader charge is not an oxidation state: in a salt it's usually smaller, and in an alloy it also counts how the atoms share the space.", "Our own script averages the atoms' charges, and gives any maximum of the density on a bond between two like atoms of a non-metal or metalloid to those atoms.", "The remaining notes are on the crystal's structure and ground state.", "In our tests on oxides, the gap in r²SCAN with a U missed measured ones by 0.5 eV on average, and was about as often too wide as too narrow.", "r²SCAN+U can choose the wrong magnetic order, or give one to a crystal that really has none.", "With a U, an order of the d orbitals can distort a crystal far more than it really does."], "caution": "The crystal's structure or ground state is in some doubt; see the notes after the results.", "structure": {"cell": {"a": 5.044, "b": 2.892, "c": 7.137, "beta": 90.6}, "sites": [["Li", "4i", 0.3323, 0, 0.3408], ["V", "2a", 0, 0, 0], ["O", "4i", 0.3382, 0, 0.8419], ["F", "2c", 0, 0, 0.5]], "relaxed_in": "r²SCAN+U (U = 1 eV on V)", "starting_structure": "a calculated one from the Materials Project"}, "values": {"mean_charges_e": {"Li": 0.91, "V": 1.89, "O": -1.39, "F": -0.92}, "mean_basin_volumes_Å3": {"Li": 2.9, "V": 7.6, "O": 12.4, "F": 13.9}}, "ground_state": {"method": "r²SCAN+U", "program": "our DFT code", "energy_above_hull_meV_per_atom": 4, "magnetic_order": "antiferromagnetic", "kind_of_order_is_decided_in_this_method": false}, "notes_on_the_results": {"notes": ["The remaining notes are on the crystal's structure and ground state.", "The crystal's structure is within 0.1 Å of space group P-3m1.", "The crystal's relaxation began in space group P-3m1 with 6 atoms in the primitive cell, and didn't keep that symmetry.", "The magnetic order is undecided, since the states that were compared may fill their orbitals differently."]}, "run_times": {"this_property": ["Our DFT code, r²SCAN+U single point with Bader charges (12 atoms, 360 k-points, spin-polarised): 18 s on 16 vCPUs (Intel Xeon)."]}}